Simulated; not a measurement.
{"formula": "Sr3Zn2In9", "space_group": "Immm", "property": "orbital make-up of the electronic states", "method": {"name": "r²SCAN, with Löwdin's projections of the states", "program": "our DFT code", "known_error": "In our tests on 61 crystals, our DFT code and VASP agreed within 0.05 eV on a centre and 1 point on a share nine times in ten, but another choice of orbitals often changes a share by 10 to 60% of itself, and typically moves a centre by 0.1 eV, or by 0.3 for an early metal's d and 0.7 for a metal's p."}, "notes": ["Our DFT code projects the states on free atoms' orbitals, made orthogonal by Löwdin's method, and our own script averages over energy, so counts and shares are approximate.", "A shell's centre is the mean energy of the middle 80% of its filled states, over all its element's atoms, and its marks are the means around their 10% and 90% points. Its count includes its share of the bonds, so a formally empty shell has one too.", "In our tests against measurement (in arXiv:1505.05245 and arXiv:2007.11150), r²SCAN put the d states of Zn and Cd 1.6 to 3.2 eV too high.", "Energies are from the Fermi level, and states are counted down to −17 eV. A shell may have gaps between its marks, so its centre is a mean and needn't be a level. Weight in a distant band can pull a mark far out, and the centre too.", "Densities of states are of both spins, and are converged to about 5%, except beside narrow peaks and in dips. Those at the Fermi level are averaged over about 0.1 eV, so beside a steep edge they take in its tail.", "The rest of the states lies in shells that aren't named, such as most elements' outer s, or in no orbital, as between the atoms. Most metals' empty p shells aren't projected on, so their neighbours' counts and shares take in part of that weight.", "The empty d shell of Sr is projected on for the shares, and not for the counts.", "The d shell of Sr is wide enough to take in part of the neighbours' states, so its weight at the Fermi level can be too high.", "These states are calculated without spin–orbit coupling, which would split In 5p."], "structure": {"cell": {"a": 4.876, "b": 10.948, "c": 13.921}, "sites": [["Sr", "2a", 0, 0, 0], ["Sr", "4i", 0, 0, 0.3089], ["Zn", "4h", 0, 0.1908, 0.5], ["In", "2d", 0.5, 0, 0.5], ["In", "8l", 0, 0.2824, 0.1426], ["In", "8l", 0, 0.3664, 0.3502]], "relaxed_in": "r²SCAN", "starting_structure": "a calculated one from the Alexandria database"}, "values": {"filled_shells": {"Zn 3d": {"electrons_per_atom": 10.0, "centre_eV": -7.6, "lower_mark_eV": -7.7, "upper_mark_eV": -7.5}, "In 5s": {"electrons_per_atom": 1.2, "centre_eV": -5.71, "lower_mark_eV": -8.5, "upper_mark_eV": -1.9}, "In 5p": {"electrons_per_atom": 2.4, "centre_eV": -2.85, "lower_mark_eV": -6.9, "upper_mark_eV": -0.7}}, "states_at_the_fermi_level_per_eV_per_atom": 0.37, "mean_states_per_eV_per_atom_in_ranges_from_the_fermi_level": {"−1.5 to 0 eV": 0.41, "−0.3 to 0 eV": 0.31, "0 to 0.3 eV": 0.38, "0 to 1.5 eV": 0.39}, "shares_at_the_fermi_level_percent": {"In 5p": 49, "Sr 4d": 23, "In 5s": 15, "the rest": 14}, "states_at_the_fermi_level_per_eV_per_atom_of_its_element": {"Sr 4d": 0.39, "Zn 3d": 0.008, "In 5s": 0.084, "In 5p": 0.28}}, "ground_state": {"method": "r²SCAN", "program": "our DFT code", "energy_above_hull_meV_per_atom": 53, "magnetic_order": "none"}, "notes_on_the_results": {"notes": ["Within 1.5 eV of the Fermi level the density of states, per eV and atom and averaged over about 0.1 eV, is highest (0.56) at −1.45 eV. Within 1.5 eV of the Fermi level it is lowest (0.30) at −0.25 eV."]}, "run_times": {"this_property": ["Our DFT code, r²SCAN single point with density of states, 2 runs (14 atoms, 8×8×8 k-mesh, 15×15×15 k-mesh for the density of states): 99 s to 2.1 min each on 16 vCPUs (AMD EPYC).", "Of these, the runs added for the analysis of the shells (methods run: r²SCAN) used 34 vCPU-minutes.", "Of these, the runs added for the analysis of the Fermi level (methods run: r²SCAN) used 26 vCPU-minutes.", "A calculation may also rest on runs that weren't added for it."]}}